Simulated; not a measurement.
{"formula": "Na4CuPoO6", "space_group": "C2/c", "property": "relaxed structure and formation energy", "method": {"name": "r²SCAN+U (U = 3 eV on Cu)", "program": "our DFT code", "known_error": "On oxides, oxysalts and halides of mono- and divalent Cu in our tests, each left out of the fit of its elements' energies, it missed measured formation enthalpies by 0.02 eV per atom on average."}, "notes": ["A learned potential took the relaxation's first steps, and DFT finished it. No distortion of lower symmetry was looked for, except any that an order of spins or orbitals brings, so the crystal may be unstable against one.", "The values with spin–orbit coupling rest on a further run, with no atom moved and the spins started along c. All the others leave it out. In our tests on six compounds, our DFT code and VASP differed by 0.01 eV per atom on average in the coupling's effect on the formation energy.", "The hull is built from a list of measured and predicted phases of these elements, in the same method. Most of those were relaxed by a learned potential and then loosely by DFT, which in a few left the potential's cell as it was.", "The energies of the metals with a U, and of O₂, F₂ and Cl₂, each have a shift that is fitted to measured formation enthalpies.", "The density takes Po's mass number as 209.", "A label such as Na1 counts that element's sites, in the structure's order.", "Our list of phases has no other structure of this formula, so none was compared.", "Nearly all the compounds of Po from which the hull is built are copies of like elements' compounds, so a missing competing phase is likelier than usual.", "Polonium has no stable isotope, so this crystal is radioactive.", "In our tests on ten oxides and oxychlorides of divalent Cu, the gap in r²SCAN with a U missed measured ones by 0.4 eV on average, and was from 1.0 too narrow to 0.4 too wide.", "r²SCAN+U can choose the wrong magnetic order, or give one to a crystal that really has none."], "caution": "Some of these results are doubtful; see the notes after them.", "values": {"formation_energy_eV_per_atom": -1.462, "energy_above_hull_meV_per_atom": 0, "band_gap_eV": 1.31, "gap_is_direct": false, "least_direct_gap_eV": 1.35, "density_g_per_cm3": 5.17, "volume_Å3_per_atom": 12.33, "magnetic_order": "ferromagnetic", "kind_of_order_is_decided_in_this_method": false, "net_moment_μB_per_formula_unit": 1.0, "formation_energy_with_spin_orbit_eV_per_atom": -1.403, "band_gap_with_spin_orbit_eV": 1.33, "dimensions_of_bonding": 3, "is_polar": false, "nearest_neighbours_Å": {"Cu–O": 1.99, "Po–O": 2.0, "Na–O": 2.24}, "neighbours": {"Na1, Na2 and Na3": "6 O at 2.24 to 2.61 Å [NaO₆ octahedron, uneven bonds, angles 74 to 102°]", "Cu": "6 O (4 at 1.99 and 2 at 2.84 Å) [CuO₄ square, angles 85 to 95°]", "Po": "6 O (2 at 2.00, 2 at 2.09 and 2 at 2.11 Å) [PoO₆ octahedron, angles 80 to 94°]", "O1 and O3": "1 Cu at 1.99 Å, 1 Po at 2.09 to 2.11 Å (Cu–O–Po 97 to 98°) and 4 Na at 2.38 to 2.61 Å", "O2": "1 Po at 2.00 Å, 4 Na (1 at 2.24, 1 at 2.31 and 2 at 2.35 Å) and 1 Cu at 2.84 Å"}, "shortest_distances_of_other_pairs_Å": {"Na–Na": 3.04, "Cu–Po": 3.07, "Na–Cu": 3.26, "Na–Po": 3.3}, "lowest_mixture_of_other_formulas": [{"formula": "Na4PoO5", "space_group": "P-1", "share_of_atoms": 0.833, "formation_energy_eV_per_atom": -1.574, "structure_is_by_analogy": true}, {"formula": "CuO", "space_group": "C2/c", "share_of_atoms": 0.167, "formation_energy_eV_per_atom": -0.813, "structure_is_from": "the Materials Project"}], "energy_above_that_mixture_meV_per_atom": -15}, "structure": {"cell": {"a": 5.728, "b": 10.015, "c": 10.632, "beta": 103.98}, "sites": [["Na", "4e", 0, 0.2268, 0.25], ["Na", "4e", 0, 0.5663, 0.25], ["Na", "8f", 0.2431, 0.4131, 0.501], ["Cu", "4c", 0.25, 0.25, 0], ["Po", "4e", 0, 0.8973, 0.25], ["O", "8f", 0.0727, 0.2494, 0.6227], ["O", "8f", 0.1136, 0.0395, 0.1462], ["O", "8f", 0.1614, 0.38, 0.1216]], "relaxed_in": "r²SCAN+U (U = 3 eV on Cu)", "before_relaxation": {"source": "a guess, made by putting other elements into another crystal's structure, with its cell estimated from like compounds, by learned potentials and a fit to DFT's volumes", "space_group": "C2/c", "cell": {"a": 5.718, "b": 10.054, "c": 10.662, "beta": 104.18}, "sites": [["Na", "4e", 0, 0.2234, 0.25], ["Na", "4e", 0, 0.568, 0.25], ["Na", "8f", 0.245, 0.4132, 0.5007], ["Cu", "4c", 0.25, 0.25, 0], ["Po", "4e", 0, 0.8966, 0.25], ["O", "8f", 0.0661, 0.2519, 0.6181], ["O", "8f", 0.1161, 0.0394, 0.1463], ["O", "8f", 0.1588, 0.3747, 0.1184]]}}, "notes_on_the_results": {"notes": ["Another state ties with parallel spins, which are shown by convention.", "The lowest orders that were compared lie within 1 meV per magnetic atom of each other, so in this method the crystal would order only below about 10 K, if at all, unless other pairs of spins couple more strongly.", "Through their 6 O, Na1 and Na2 each share edges with 7 Na, 2 Cu and 3 Po, and corners with 4 Na (Na–O–Na 158 to 164°) and 2 Cu. Through its 6 O, Na3 shares edges with 7 Na, 3 Cu and 2 Po, and corners with 4 Na (Na–O–Na 158 to 164°) and 2 Po. Through its 6 O, Cu shares edges with 10 Na and 2 Po, and corners with 4 Na and 2 Po. Through its 6 O, Po shares edges with 10 Na and 2 Cu, and corners with 4 Na and 2 Cu.", "The formation energy is relative to bcc Na, Cu's fitted energy, simple cubic Po and O₂'s fitted energy.", "The relaxed crystal is itself among the listed phases, one built by analogy with a form of Na₄CuTeO₆.", "The magnetic order is undecided, since the lowest states are too close to rank with confidence.", "The gap depends on the order: in r²SCAN+U and on the same k-points, another state, with opposed spins and no net moment, has a gap that is 0.07 eV wider.", "Occupations of the d shells' natural orbitals, out of 1 for each spin, with U = 3 eV on Cu: Cu, majority 1.00 × 2, 0.99 × 2, 0.98 and minority 1.00 × 2, 0.99, 0.98, 0.38.", "The electrons with a U may settle in several states, and this is the lowest that a search found in this cell.", "The band gap is indirect, from the zone-boundary point k = (0.5, 0.5, −0.5) to Γ. Both edges of the gap belong to the majority spin. The least direct gap within one spin lies at Γ. Here k is in the reciprocal axes of the conventional cell."]}, "run_times": {"relaxation_and_ground_state": ["The learned potential PET-MAD, first guess at the structure, which DFT may not use (24 atoms): 24 s on 4 vCPUs (Intel Xeon).", "Our DFT code, r²SCAN+U single point, 13 runs (spin-polarised): from 17 s (24 atoms, 40 k-points) to 2.5 min (48 atoms, 72 k-points) on 16 vCPUs (Intel Xeon), summing to 11 min.", "Our DFT code, r²SCAN+U single point, 6 runs (24 atoms, 24 k-points, light settings): from 19 s to 39 s (spin-polarised) on 4 vCPUs (Intel Xeon), summing to 3.2 min.", "Our DFT code, r²SCAN+U search for the lowest filling of the orbitals, 2 runs (24 atoms, 12 k-points, spin-polarised, light settings): 20 to 23 s each on 4 vCPUs (Intel Xeon).", "Our DFT code, r²SCAN+U relaxation (24 atoms, 75 k-points, spin-polarised, 10 steps): 5.8 min on 16 vCPUs (Intel Xeon).", "Our DFT code, r²SCAN+U single point with band energies, 3 runs (24 atoms, spin-polarised): from 28 s (24 k-points, bands at 15 k-points) to 98 s (144 k-points, bands at 86 k-points) on 16 vCPUs (Intel Xeon), summing to 3.5 min.", "Our DFT code, r²SCAN+U+SOC single point with band energies (24 atoms, 24 k-points, bands at 15 k-points): 2.5 min on 16 vCPUs (Intel Xeon).", "Together these used 6.2 vCPU-hours."]}}